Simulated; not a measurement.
{"formula": "La2AuAl2", "space_group": "C2/m", "property": "optical response and colour of a metal", "method": {"name": "r²SCAN", "program": "dft", "known_error": "In our tests on 21 metals, its reflectance near 633 nm missed the measured one by 4 percentage points in the median, but by 19 to 28 in copper, TiN and AuAl₂, and in an earlier test by 38 in VN."}, "notes": ["The spectrum is that of independent particles, without local fields or spin–orbit coupling. The free electrons' damping isn't calculated, but taken as 0.1 eV. The transitions between bands are smeared by 0.1 eV, and their lifetimes, which would smooth peaks and dips, are left out.", "A reflectance is a flat surface's at normal incidence, and the colour is that of its mirror reflection in daylight. They and ε are means over polarisations. The film is free-standing and has that mean ε, and the sunlight is AM1.5G. The sphere is far smaller than the wavelength, and a value for a range is a mean over photon energy.", "r²SCAN puts the filled d bands of Au too high, so any transitions from them begin too low, in a true metal by some tenths of an eV. r²SCAN misplaces the f levels of La, so the transitions from or to them are unreliable.", "The lowest plasmon is taken as the first energy at which ε₁ rises through zero with an ε₂ under 2, or under 5 if that zero is sharp. The strongest peak of energy loss can lie far higher. Over 8 eV ε₁ often grazes zero, so the plasmon can be many eV wide, and another zero could have counted. Its energy hasn't been tested against measurement."], "structure": {"cell": {"a": 11.041, "b": 4.71, "c": 11.217, "beta": 118.29}, "sites": [["La", "4i", 0.0793, 0, 0.3883], ["La", "4i", 0.3167, 0, 0.8258], ["Au", "4i", 0.3805, 0, 0.1503], ["Al", "4i", 0.0913, 0, 0.9482], ["Al", "4i", 0.3774, 0, 0.3875]], "relaxed_in": "r²SCAN", "starting_structure": "a calculated one from the Alexandria database"}, "values": {"unscreened_plasma_energy_of_free_electrons_eV": 2.4, "least_unscreened_plasma_energy_over_polarisations_eV": 2.18, "polarisation_of_plasmon_and_onset": "in the direction in which the crystal conducts best", "lowest_plasmon_eV": 12.21, "interband_onset_eV": null, "reflectance_percent": {"450 nm": 56, "550 nm": 55, "633 nm": 56, "650 nm": 55}, "permittivity_at_633_nm": {"ε1": -1.1, "ε2": 22}, "interband_ε2": {"0.5 eV": 72, "0.75 eV": 46, "1 eV": 32, "1.25 eV": 27, "1.5 eV": 23, "2 eV": 21, "3 eV": 9.2, "5 eV": 7.7}, "plasmonic_quality_−ε1/ε2_at_633_nm": 0.05, "colour_CIELAB": {"L*": 79, "a*": 1, "b*": 0, "C*": 1}, "sunlight_absorbed_by_an_opaque_piece_percent": 42, "daylight_through_a_10_nm_film_percent": 24, "width_of_hyperbolic_range_eV": 0.0, "absorption_of_a_small_sphere_in_water_um2_per_um3": {"400 to 700 nm": 19, "700 to 1350 nm": 5.8}, "mean_interband_ε2_from_800_to_2500_nm": 37}, "ground_state": {"method": "r²SCAN", "program": "dft", "energy_above_hull_meV_per_atom": 55, "magnetic_order": "none"}, "notes_on_the_results": {"notes": ["The free electrons' plasma energy is 2.40 eV (2.6 at 27° from a, 2.4 along b and 2.2 at 55° from c). The plasmon is given for light polarised in the direction in which the crystal conducts best. That polarisation's ε₁ first rises through zero at 1.63 eV, but with an ε₂ of 22 that is too damped to count as a plasmon. The lowest zero that is sharp, or has little loss, is the plasmon at 12.21 eV.", "For light polarised in the direction in which the crystal conducts best, the ε₂ of the transitions between bands is already over 1 at 0.3 eV, the lowest energy that is looked at, so no onset is given. A clear window, in which it stays under 1 just above the plasmon, is looked for only where the plasmon lies under 5 eV.", "At 633 nm, by axis, ε is −3.9 + 24i at 24° from a, −0.10 + 22i along b and 0.77 + 20i at 52° from c. Depending on the polarisation, the reflectance runs from 53 to 60%, a contrast of 7 points.", "The absorption of a small sphere of it in water has no strong, clear peak between 0.5 and 5 eV, but rises to 62 μm² per μm³ by 5 eV. The sphere's plasmon needs ε₁ near −3.5 and a small ε₂.", "From 3.41 eV to 5.17 eV, ε₁ is negative for one polarisation and positive for another, and that is the widest of several such stretches. But to count as hyperbolic it has to be larger in size than ε₂ in both, and no such range is 0.05 eV wide. Within that stretch it comes nearest at 4.78 eV, where ε is −1.6 + 7.5i along c and 1.4 + 6.8i perpendicular to the bc plane."]}, "run_times": {"this_property": ["r²SCAN single point with independent-particle optics (10 atoms, 288 k-points, 144-point k-mesh for the optics, 167 bands, k·p interpolation between the k-points): 42 s on 16 vCPUs (AMD EPYC)."]}}